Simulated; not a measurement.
{"formula": "K2Ac2Zr3O10", "space_group": "I4/mmm", "property": "relaxed structure and formation energy", "method": {"name": "r²SCAN", "program": "dft", "known_error": "On oxides and halides in our tests, it missed measured formation enthalpies by 0.07 eV per atom and volumes by 1% on average."}, "notes": ["A learned potential took the relaxation's first steps, and DFT finished it. No distortion of lower symmetry was looked for, except any that an order of spins or orbitals brings, so the crystal may be unstable against one.", "The values with spin–orbit coupling rest on a further run, with no atom moved. All the others leave it out.", "The hull is built from a list of measured and predicted phases of these elements, in the same method. Most of those were relaxed by a learned potential and then loosely by DFT, which in a few left the potential's cell as it was.", "In our tests the cohesive energies of 22 transition metals missed by 0.4 eV per atom on average, and a compound carries its elements' errors in proportion.", "A label such as Zr1 counts that element's sites, in the structure's order.", "The formation energy is relative to bcc K, fcc Ac, ω-Zr (lower in r²SCAN than its usual form) and O₂ molecules.", "Our list of phases has no other structure of this formula, so none was compared.", "Actinium has no stable isotope, so this crystal is radioactive.", "The gap in r²SCAN is typically 20 to 30% too narrow, by our tests."], "values": {"formation_energy_eV_per_atom": -3.403, "energy_above_hull_meV_per_atom": 0, "cohesive_energy_eV_per_atom": 6.59, "band_gap_eV": 3.92, "gap_is_direct": false, "least_direct_gap_eV": 3.97, "density_g_per_cm3": 6.06, "volume_Å3_per_atom": 15.57, "magnetic_order": "none", "formation_energy_with_spin_orbit_eV_per_atom": -3.4, "band_gap_with_spin_orbit_eV": 3.92, "least_direct_gap_with_spin_orbit_eV": 3.95, "dimensions_of_bonding": 3, "is_polar": false, "nearest_neighbours_Å": {"Zr–O": 1.91, "Ac–O": 2.65, "K–O": 2.66}, "neighbours": {"K": "9 O (1 at 2.66, 4 at 2.92 and 4 at 3.39 Å)", "Ac": "12 O (4 at 2.65, 4 at 2.91 and 4 at 3.07 Å) [AcO₁₂ cuboctahedron]", "Zr1": "6 O (4 at 2.06 and 2 at 2.07 Å) [ZrO₆ octahedron]", "Zr2": "6 O (1 at 1.91, 4 at 2.11 and 1 at 2.38 Å) [ZrO₆ octahedron, uneven bonds, angles 77 to 103°]", "O1": "2 Zr at 2.06 Å (180° apart) and 4 Ac at 3.07 Å", "O2": "2 Zr at 2.07 and 2.38 Å (180° apart) and 4 Ac at 2.91 Å", "O3": "1 Zr at 1.91 Å and 5 K (1 at 2.66 and 4 at 2.92 Å)", "O4": "2 Zr at 2.11 Å (153° apart), 2 Ac at 2.65 Å and 2 K at 3.39 Å"}, "shortest_distances_of_other_pairs_Å": {"Ac–Zr": 3.62, "K–Zr": 3.65, "K–K": 3.74}, "lowest_mixture_of_other_formulas": [{"formula": "KAcZr2O6", "space_group": "Cm", "share_of_atoms": 0.784, "formation_energy_eV_per_atom": -3.482, "structure_is_from": "our own calculations"}, {"formula": "K2ZrO3", "space_group": "P6_3/mcm", "share_of_atoms": 0.118, "formation_energy_eV_per_atom": -2.694, "structure_is_by_analogy": true}, {"formula": "Ac2O3", "space_group": "P-3m1", "share_of_atoms": 0.098, "formation_energy_eV_per_atom": -3.6, "structure_is_from": "the Materials Project"}], "energy_above_that_mixture_meV_per_atom": -3}, "structure": {"cell": {"a": 4.111, "c": 31.33}, "sites": [["K", "4e", 0, 0, 0.2876], ["Ac", "4e", 0, 0, 0.4271], ["Zr", "2a", 0, 0, 0], ["Zr", "4e", 0, 0, 0.1418], ["O", "4c", 0, 0.5, 0], ["O", "4e", 0, 0, 0.066], ["O", "4e", 0, 0, 0.2027], ["O", "8g", 0, 0.5, 0.1262]], "relaxed_in": "r²SCAN", "before_relaxation": {"source": "a guess, made by putting other elements into another crystal's structure, and relaxing or resizing it with learned potentials", "space_group": "I4/mmm", "cell": {"a": 4.102, "c": 31.365}, "sites": [["K", "4e", 0, 0, 0.2875], ["Ac", "4e", 0, 0, 0.427], ["Zr", "2a", 0, 0, 0], ["Zr", "4e", 0, 0, 0.1421], ["O", "4c", 0, 0.5, 0], ["O", "4e", 0, 0, 0.0658], ["O", "4e", 0, 0, 0.2029], ["O", "8g", 0, 0.5, 0.1259]]}}, "notes_on_the_results": {"notes": ["Through its 12 O, Ac shares faces with 5 Ac and 8 Zr, and corners with 8 Ac. Through its 6 O, Zr1 shares faces with 8 Ac, and corners with 6 Zr (Zr–O–Zr 180°). Through its 6 O, Zr2 shares faces with 4 Ac, and corners with 5 Zr (Zr–O–Zr 153 to 180°). That count leaves out K.", "The K₂ZrO₃ in the mixture lies 5 meV per atom below a measured form, which is in space group Pnma (COD 1527399).", "The relaxed crystal is itself among the listed phases, one built by analogy with a form of K₂La₂Ti₃O₁₀.", "No moments survive from a start with parallel spins.", "The band gap is indirect, from a point near k = (0.13, 0.13, 0) to Γ. At their nearest, the two edges' k-points lie 0.29 Å⁻¹ apart. The least direct gap lies at Γ. Here k is in the reciprocal axes of the conventional cell."]}, "run_times": {"relaxation_and_ground_state": ["The learned potential PET-MAD, first guess at the structure, which DFT may not use (17 atoms): 9 s on 4 vCPUs (AMD EPYC).", "r²SCAN single point, 3 runs (17 atoms): from 5 s (25 k-points) to 33 s (243 k-points) on 4 vCPUs, summing to 65 s.", "r²SCAN relaxation (17 atoms, 49 k-points, 8 steps): 65 s on 4 vCPUs (AMD EPYC).", "r²SCAN single point with band energies, 3 runs (17 atoms, 49 k-points): from 13 s (bands at 10 k-points) to 27 s (bands at 34 k-points) on 4 vCPUs, summing to 58 s.", "r²SCAN+SOC single point with band energies (17 atoms, 25 k-points, bands at 10 k-points): 31 s on 16 vCPUs (AMD EPYC).", "Together these used 21 vCPU-minutes."]}}